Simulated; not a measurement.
{"formula": "Mg3Ag3Sn", "space_group": "P6_3/m", "property": "Bader charges", "method": {"name": "r²SCAN, with Bader's analysis of the density", "program": "our DFT code", "known_error": "In our tests on over 100 crystals, our DFT code's and VASP's mean charges of an element differed by 0.01 e in the median, and by about 0.3 e at most, in perchlorates, where our DFT code's match a calculation with all the electrons."}, "notes": ["A Bader charge is not an oxidation state: in a salt it's usually smaller, and in an alloy it also counts how the atoms share the space.", "Our own script averages the atoms' charges, and gives any maximum of the density on a bond between two like atoms of a non-metal or metalloid to those atoms.", "Electrons between the atoms, as in an electride, count as an atom's unless the density has a maximum there.", "The values leave out spin–orbit coupling."], "structure": {"cell": {"a": 8.115, "c": 4.786}, "sites": [["Mg", "6h", 0.4434, 0.0914, 0.25], ["Ag", "6h", 0.0446, 0.816, 0.25], ["Sn", "2c", "1/3", "2/3", 0.25]], "relaxed_in": "r²SCAN", "starting_structure": "a calculated one from the Alexandria database"}, "values": {"mean_charges_e": {"Mg": 1.52, "Ag": -0.81, "Sn": -2.12}, "mean_basin_volumes_Å3": {"Mg": 7.0, "Ag": 24.2, "Sn": 42.7}}, "ground_state": {"method": "r²SCAN", "program": "our DFT code", "energy_above_hull_meV_per_atom": 60, "magnetic_order": "none"}, "run_times": {"this_property": ["Our DFT code, r²SCAN single point with Bader charges (14 atoms, 360 k-points): 41 s on 4 vCPUs (Intel Xeon)."]}}